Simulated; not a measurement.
{"material": "amorphous Si₇₂La₂₈ oxynitride with 69% N", "nominal_atomic_percent": {"La": 11.75, "N": 40.04, "O": 17.99, "Si": 30.22}, "how_its_cells_were_made": "The learned potential PET-MAD-S 1.6 cooled 6 melts of about 100 atoms (starting temperature 3700 to 4200 K) at 81 to 92 K/ps, with its pressure corrected to DFT's, to 45% of their starting temperature, and then to 300 K in a few ps. VASP, in r²SCAN+rVV10 without spin, then relaxed each glass's atoms and volume at 0 K. Springs kept the hot anions from pairing. So fast a quench leaves more disorder than a real glass has, and the composition may really crystallise or unmix.", "cells": 6, "density": {"method": "The volume that VASP's r²SCAN+rVV10 gave after the learned potential's quench.", "known_error": "It was 4% from the measured density (root mean square) in 45 oxide glasses and dense films.", "g_per_cm3": 4.2}, "thermal_conductivity": {"method": "Calculated by the harmonic theory of Allen and Feldman, in r²SCAN+rVV10 without spin, by our plane-wave PAW DFT code. That relaxed each cell's atoms again at its volume, to 0.003 eV/Å, and found its force constants by perturbation theory, at 500 eV and Γ. They were interpolated to 4×4×4 wavevectors, with the long-ranged forces of the Born charges. A mode's diffusivity sums its couplings to the others by the heat flux, and we gave that sum's delta function a Gaussian's standard deviation of 1.5 meV, which is four spacings of the lower half of the modes. The modes have Bose–Einstein statistics, and the structure is frozen at every temperature. Anharmonicity, the long free paths of sound waves, any electrons' heat and a film's interfaces are left out.", "known_error": "It usually reads low, and it failed its check on films. For about 55 bulk oxide glasses at room temperature, it gave a median 0.8 of the measured value, and 0.65 to 1.1 for eight in ten. About a quarter of those were measured as diffusivities, which we multiplied by our own heat capacities. For 19 oxide and nitride films the median was 0.8 too, but that range was 0.5 to 1.6, and it predicted the changes between one laboratory's films no better than assuming none. In–Zn and In–Ga–Zn oxides read 0.45 to 0.75, and no oxide of Hf or Zr could be checked. Other temperatures are nearly unchecked, and the cold values can be much lower still, as Si₃N₄'s was at 100 K.", "numerical_tests": "In tests on three to fourteen oxide cells each, other k-points, a higher cutoff or HSE06 moved the value at 300 K by under 2%. Twice the atoms moved Al₂O₃'s by 2%, and SiO₂'s by −1 ± 8%. VASP's force constants, with our own sum, agreed within 3% in two cells.", "at_300_k_w_per_m_k": 0.805, "its_standard_error_over_the_cells": 0.02, "by_cell_at_300_k_w_per_m_k": {"1": 0.867, "2": 0.792, "3": 0.835, "4": 0.737, "5": 0.799, "6": 0.797}, "thermal_diffusivity_at_300_k_mm2_per_s": 0.407, "by_temperature_w_per_m_k": {"100 K": 0.341, "150 K": 0.509, "200 K": 0.637, "250 K": 0.733, "300 K": 0.805, "400 K": 0.901, "500 K": 0.959, "600 K": 0.995}}, "minimum_thermal_conductivity": {"method": "Cahill and Pohl's formula, for comparison, with the speeds of sound from Voigt's averages of VASP's r²SCAN+rVV10 elastic constants. For those a learned potential proposed how the ions follow a strain.", "known_error": "For about 75 oxides and nitrides, the value at 300 K was a median 1.0 times the measured one, and 0.7 to 1.6 for eight in ten. Such cells' Young's moduli average about a fifth under the measured ones, so the speeds are probably a tenth low.", "longitudinal_and_transverse_speeds_km_per_s": [6.52, 3.56], "at_300_k_w_per_m_k": 1.1, "at_high_temperature_w_per_m_k": 1.4}, "thermodynamics": {"method": "Our harmonic sums over the same r²SCAN+rVV10 modes of our DFT code, at constant volume.", "known_error": "They weren't checked against measurements. They leave out anharmonicity, expansion, the glass transition and the configurational entropy.", "heat_capacity_j_per_g_k": {"100 K": 0.169, "150 K": 0.264, "200 K": 0.345, "250 K": 0.414, "300 K": 0.471, "400 K": 0.554, "500 K": 0.607, "600 K": 0.642}, "vibrational_entropy_at_300_k_j_per_k_and_mole_of_atoms": 15.2, "zero_point_energy_mev_per_atom": 94.1}, "vibrations": {"method": "Our sums over the same harmonic r²SCAN+rVV10 modes and Allen–Feldman diffusivities of our DFT code, with the cells pooled. A participation ratio is 1 where all atoms share a mode's energy equally.", "known_error": "They weren't checked against measurements. In four cells of various glasses, VASP's wavenumbers agreed within about 5 cm⁻¹ (root mean square). So small a cell describes the lowest band poorly, and overstates a localised mode's participation ratio.", "columns": ["per cent of the modes", "their mean diffusivity in mm²/s", "per cent of the conductivity at 300 K", "their mean participation ratio at Γ", "per cent of the infrared intensity at Γ, by the Born charges of every cell"], "by_wavenumber_per_cm": {"0 to 100": [7.2, 0.541, 14.9, 0.11, 0.9], "100 to 200": [12.2, 0.448, 20.3, 0.27, 4.5], "200 to 300": [11.8, 0.479, 19.6, 0.44, 3.2], "300 to 400": [12.7, 0.455, 17.8, 0.45, 5.0], "400 to 500": [11.8, 0.411, 13.1, 0.43, 8.8], "500 to 600": [8.2, 0.317, 6.0, 0.37, 6.7], "600 to 700": [7.0, 0.217, 2.8, 0.29, 6.7], "700 to 800": [7.7, 0.18, 2.0, 0.23, 14.1], "800 to 900": [7.0, 0.192, 1.5, 0.18, 19.8], "900 to 1000": [6.5, 0.194, 1.1, 0.15, 15.9], "1000 to 1100": [5.4, 0.2, 0.7, 0.12, 10.1], "1100 to 1200": [2.2, 0.095, 0.1, 0.04, 3.6], "1200 to 1300": [0.3, 0.028, 0.0, 0.02, 0.8], "1300 to 1400": [0.1, 0.012, 0.0, 0.02, 0.1]}}, "dielectric_response": {"method": "Perturbation theory in r²SCAN+rVV10 by our DFT code, on a shifted 2×2×2 mesh, with the ions' part from the harmonic modes at Γ. One soft mode can dominate that part in a cell, so these are medians over every cell.", "known_error": "These weren't themselves checked against measurements. In 356 oxide cells both constants were a median 2% above those of a method in VASP, whose static constant erred by about 25% against measured oxides. That one was 1.6 to 1.8 times too high for five of nine films with much La or Zr, and only 0.4 to 0.6 of the four highest measured constants, those of Nb₂O₅, SrTa₂O₆, LaLuO₃ and a bismuth borate.", "electronic_dielectric_constant": 4.22, "static_dielectric_constant": 13.9, "mean_born_charges_e": {"La": 4.07, "N": -2.58, "O": -2.22, "Si": 3.17}}, "run_times": ["r²SCAN+rVV10 relaxation, perturbation theory with a field and Allen–Feldman sums in our DFT code, 6 runs (98 to 100 atoms): 426 to 468 s each on 16 vCPUs (AMD EPYC)."]}